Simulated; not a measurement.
{"formula": "C18H24N10O12Zn", "space_group": "P-1", "property": "relaxed structure and formation energy", "method": {"name": "r²SCAN+rVV10", "program": "dft", "known_error": "On molecular and organic crystals with hydrogen in our tests, none with a Hubbard U, it put 14 formation energies 0.1 eV per atom below their measured enthalpies, and made volumes 5% too small, on average. Its competing phases and elements may have used any of our builds. Put on one zero, their energies agreed within 0.13 meV per atom in nine of ten, but about one magnetic run in fifty ended in another state."}, "notes": ["The hull is built from a list of measured and predicted phases of these elements, in the same method. Most of those were relaxed by a learned potential and then loosely by DFT, which in a few left the potential's cell as it was.", "The formation energy leaves out zero-point energy, which matters with so much hydrogen, and in our tests those of compounds rich in N–H bonds lay 0.06 to 0.19 eV per atom below their measured enthalpies.", "The cohesive energy is relative to free atoms, and not to free molecules.", "An organic compound can lie far above the hull and still keep, since its bonds change only over high barriers.", "The groups are judged by their atoms' distances, and leave out bonds to metals.", "A label such as C1 counts that element's sites, in the structure's order.", "The formation energy is relative to hcp Zn, graphite, O₂ molecules, N₂ molecules and H₂ molecules.", "Our list of phases has no other structure of this formula, so none was compared.", "In a crystal of molecules, the gap in r²SCAN+rVV10 was typically 35 to 45% narrower than by G₀W₀ in our tests."], "structure": {"cell": {"a": 7.232, "b": 6.972, "c": 12.713, "alpha": 85.78, "beta": 83.56, "gamma": 65.4}, "sites": [["Zn", "1a", 0, 0, 0], ["C", "2i", 0.1764, 0.8522, 0.325], ["C", "2i", 0.1852, 0.9092, 0.2093], ["C", "2i", 0.26, 0.3888, 0.1738], ["C", "2i", 0.3144, 0.3031, 0.3657], ["C", "2i", 0.2994, 0.691, 0.6651], ["C", "2i", 0.3894, 0.3444, 0.2648], ["C", "2i", 0.3782, 0.7327, 0.5653], ["C", "2i", 0.4295, 0.2637, 0.451], ["C", "2i", 0.4171, 0.6531, 0.7497], ["O", "2i", 0.0323, 0.934, 0.1626], ["O", "2i", 0.0783, 0.407, 0.1942], ["O", "2i", 0.0443, 0.6964, 0.9793], ["O", "2i", 0.3163, 0.9364, 0.9666], ["O", "2i", 0.3405, 0.4066, 0.0825], ["O", "2i", 0.345, 0.9251, 0.1708], ["N", "2i", 0.0219, 0.8227, 0.3839], ["N", "2i", 0.0775, 0.7736, 0.4801], ["N", "2i", 0.262, 0.2073, 0.7815], ["N", "2i", 0.2626, 0.7744, 0.4768], ["N", "2i", 0.3293, 0.8219, 0.382], ["H", "2i", 0.0025, 0.6515, 0.9176], ["H", "2i", 0.1566, 0.5755, 0.0105], ["H", "2i", 0.1463, 0.3563, 0.7928], ["H", "2i", 0.1641, 0.303, 0.3776], ["H", "2i", 0.1495, 0.6891, 0.6771], ["H", "2i", 0.2181, 0.1394, 0.7263], ["H", "2i", 0.2738, 0.1195, 0.8516], ["H", "2i", 0.3441, 0.9537, 0.0393], ["H", "2i", 0.3715, 0.2312, 0.5293], ["H", "2i", 0.3581, 0.6207, 0.8279], ["H", "2i", 0.4033, 0.2064, 0.7601], ["H", "2i", 0.4249, 0.7972, 0.9472]], "relaxed_in": "r²SCAN+rVV10", "before_relaxation": {"source": "a measured one from the Crystallography Open Database", "space_group": "P-1", "cell": {"a": 7.268, "b": 7.272, "c": 12.816, "alpha": 86.81, "beta": 84.08, "gamma": 63.87}, "sites": [["Zn", "1a", 0, 0, 0], ["C", "2i", 0.1817, 0.8547, 0.3223], ["C", "2i", 0.1881, 0.9107, 0.2075], ["C", "2i", 0.2506, 0.3859, 0.1772], ["C", "2i", 0.3045, 0.3023, 0.3683], ["C", "2i", 0.3102, 0.6937, 0.659], ["C", "2i", 0.379, 0.3427, 0.2692], ["C", "2i", 0.3881, 0.7348, 0.5614], ["C", "2i", 0.4205, 0.2624, 0.4535], ["C", "2i", 0.4284, 0.6555, 0.7437], ["O", "2i", 0.0369, 0.9307, 0.1604], ["O", "2i", 0.0667, 0.4113, 0.1962], ["O", "2i", 0.0719, 0.6993, 0.9702], ["O", "2i", 0.3128, 0.946, 0.9657], ["O", "2i", 0.3345, 0.3956, 0.0876], ["O", "2i", 0.3436, 0.9313, 0.1711], ["N", "2i", 0.0279, 0.8271, 0.3797], ["N", "2i", 0.086, 0.7783, 0.4754], ["N", "2i", 0.2608, 0.2013, 0.7763], ["N", "2i", 0.2708, 0.7774, 0.4725], ["N", "2i", 0.3362, 0.824, 0.3787], ["H", "2i", 0.026, 0.667, 0.9244], ["H", "2i", 0.144, 0.606, 0.0052], ["H", "2i", 0.172, 0.33, 0.7835], ["H", "2i", 0.1732, 0.3021, 0.3775], ["H", "2i", 0.1797, 0.6917, 0.6677], ["H", "2i", 0.222, 0.148, 0.7298], ["H", "2i", 0.26, 0.143, 0.8356], ["H", "2i", 0.346, 0.959, 0.026], ["H", "2i", 0.3703, 0.2336, 0.5208], ["H", "2i", 0.3774, 0.6279, 0.811], ["H", "2i", 0.381, 0.188, 0.7596], ["H", "2i", 0.409, 0.828, 0.9484]]}}, "values": {"formation_energy_eV_per_atom": -0.474, "energy_above_hull_meV_per_atom": 182, "cohesive_energy_eV_per_atom": 4.76, "band_gap_eV": 3.01, "gap_is_direct": false, "least_direct_gap_eV": 3.07, "density_g_per_cm3": 1.83, "volume_Å3_per_atom": 8.91, "magnetic_order": "none", "covalent_groups_of_non_metals_per_formula_unit": {"C9H4N4O4": 2, "H2O": 4, "NH4": 2}, "dimensions_of_bonding": 0, "is_polar": false, "nearest_neighbours_Å": {"O–H": 0.99, "N–H": 1.02, "C–H": 1.08, "C–O": 1.25, "N–N": 1.31, "C–N": 1.32, "C–C": 1.38, "Zn–O": 2.04}, "neighbours": {"Zn": "6 O (2 at 2.04, 2 at 2.10 and 2 at 2.14 Å) [ZnO₆ octahedron, angles 86 to 94°]", "C1": "2 N at 1.32 and 1.35 Å (112° apart) and 1 C at 1.50 Å", "C2 and C3": "2 O at 1.25 to 1.26 Å (125 to 128° apart) and 1 C at 1.50 Å", "C4, C5, C8 and C9": "1 H at 1.08 Å and 2 C at 1.38 to 1.40 Å (C–C–C 118 to 121°)", "C6": "3 C (1 at 1.39, 1 at 1.40 and 1 at 1.50 Å)", "C7": "2 C at 1.39 Å and 1 N at 1.42 Å", "O1": "1 C at 1.26 Å and 1 Zn at 2.10 Å (C–O–Zn 126°)", "O2, O5 and O6": "1 C at 1.25 to 1.26 Å", "O3 and O4": "2 H at 0.99 Å (103 to 110° apart) and 1 Zn at 2.04 to 2.14 Å", "N1 and N5": "1 N at 1.31 to 1.32 Å and 1 C at 1.32 to 1.35 Å (N–N–C 102 to 107°)", "N2": "2 N at 1.31 and 1.34 Å (106° apart)", "N3": "4 H (2 at 1.02, 1 at 1.03 and 1 at 1.04 Å)", "N4": "2 N at 1.32 and 1.34 Å and 1 C at 1.42 Å", "H1, H2, H8 and H12": "1 O at 0.99 Å, facing 1 O at 1.67 to 1.73 Å (O–H···O 159 to 175°)", "H3, H7 and H11": "1 N at 1.02 to 1.04 Å, facing 1 O at 1.77 to 1.94 Å (N–H···O 131 to 173°)", "H4, H5, H9 and H10": "1 C at 1.08 Å", "H6": "1 N at 1.02 Å, facing 1 N at 2.27 Å (N–H···N 147°)"}, "lowest_mixture_of_other_formulas": [{"formula": "NH4CH2O2N", "space_group": "Ibam", "share_of_atoms": 0.571, "formation_energy_eV_per_atom": -0.731, "structure_is_from": "the Materials Project"}, {"formula": "C", "share_of_atoms": 0.198}, {"formula": "NH4HCO3", "space_group": "Pccn", "share_of_atoms": 0.115, "formation_energy_eV_per_atom": -0.965, "structure_is_from": "the Materials Project"}, {"formula": "ZnCO3", "space_group": "R-3c", "share_of_atoms": 0.077, "formation_energy_eV_per_atom": -1.623, "structure_is_from": "the Materials Project"}, {"formula": "N2", "space_group": "P4_2/mnm", "share_of_atoms": 0.038, "formation_energy_eV_per_atom": -0.047, "structure_is_from": "the Materials Project"}], "energy_above_that_mixture_meV_per_atom": 182}, "measured": ["Measured at 90 K: a = 7.268 Å, b = 7.272 Å, c = 12.816 Å, α = 86.81°, β = 84.08° and γ = 63.87° (Journal of the American Chemical Society, 2009; COD 4105488). The relaxed volume is 4.3% smaller. In the measured cell, the relaxed fractional coordinates put every atom within 0.27 Å of its measured place."], "notes_on_the_results": {"notes": ["DFT reaches this structure both by itself and after a learned potential has taken the relaxation's first steps. No distortion of lower symmetry was looked for, except any that an order of spins or orbitals brings, so the crystal may be unstable against one.", "The strongest bonds, judged by their lengths, form separate ZnC₁₈O₁₂N₈H₁₆ and NH₄ groups, and the shortest contact between those is O–H at 1.67 Å. That joins two of one kind of part, and not parts of different kinds. Between atoms other than H it is O–O at 2.65 Å.", "No moments survive from a start with parallel spins.", "The band gap is indirect, from the zone-boundary point k = (0, 0.5, 0) to the zone-boundary point k = (0, 0, 0.5). The least direct gap lies at a point near k = (0.09, −0.21, 0.35). Here k is in the reciprocal axes of the conventional cell."]}, "run_times": {"relaxation_and_ground_state": ["The learned potential PET-MAD, first guess at the structure, which DFT may not use (65 atoms): 62 s on 4 vCPUs (AMD EPYC).", "r²SCAN+rVV10 single point, 2 runs (65 atoms, 18 k-points, spin-polarised): 21 s each on 16 vCPUs (Intel Xeon).", "r²SCAN+rVV10 relaxation, 5 runs (65 atoms): from 15 s (18 k-points, 2 steps) to 56 s (80 k-points, 2 steps) on 16 vCPUs (Intel Xeon), summing to 2.8 min.", "r²SCAN+rVV10 single point with band energies, 2 runs (65 atoms, 18 k-points): 21 s (bands at 45 k-points) and 39 s (bands at 88 k-points) on 16 vCPUs (Intel Xeon).", "Together these used 76 vCPU-minutes."]}}